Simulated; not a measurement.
{"material": "amorphous Hf₂Si₂O₅N₂", "defect": "interstitial H", "method": "These results are calculated by density functional theory, in the hybrid HSE06 unless a key names another functional. The film is modelled by 6 periodic cells, with no surface, which were chosen from 12 for a low energy, a wide gap and few dangling bonds. First the learned potential PET-MAD-S 1.6 quenched them from the melt at about 70 K/ps, with springs to keep hot anions from pairing. r²SCAN then aged each by keeping whichever of over 100 local disturbances lowered it, and r²SCAN+rVV10 relaxed it to zero stress. Plain r²SCAN then relaxed its atoms once more. Each site is a random hollow of a cell. The film only relaxes about the defect, and isn't melted or annealed with it, so an impurity that was there during growth may be bonded otherwise. The search can move the defect by a bond or more, and to another place at each charge. Our plane-wave PAW DFT code relaxed each charge at fixed volume and spin, first in r²SCAN (500 eV) from distorted starts and from the neighbouring charges' structures, and then in HSE06 (450 eV) from the best of those, at Γ. Spin–orbit coupling and zero-point motion are left out. Charged cells have Kumagai and Oba's correction, and vertical levels that of Gake et al., both in our own code, with the film's dielectric constants from perturbation theory in r²SCAN, at Γ in one to three of its cells.", "known_error": "In our tests, mostly on vacancies, H and main-group guests in oxides and nitrides, a site's thermodynamic level in HSE06 moved by 0.05 eV in VASP at the same structures (root mean square), by 0.2 in a cell four times as large, and by 0.2 with 60% more starts, which moved a mean of six sites by 0.1. Most hardly moved, and a few by 1 eV or more. Those starts moved HSE06's vertical levels by 0.4 eV, and formation energies in both HSE06 and r²SCAN by 0.2, apart from two sites in Si₃N₄. Where we compared them, HSE06's gaps of such cells lay from about 1.5 eV under measured ones (SiO₂ and AlN) to about 1 over (Nb₂O₅), so whether a level near an edge is in a real film's gap isn't settled.", "check_against_measurements": "We found no measured level of an identified defect in an amorphous nitride. In HSE06, eleven vertical levels in amorphous oxides were 0.9 eV from measured absorption, photoemission and detrapping energies (root mean square), which misses our bar of 0.6, though an absorption also has the attraction that these leave out. The error in a change was 1.2 eV, against 2.1 for predicting none. HSE06's thermodynamic levels in two silicate glasses failed against redox potentials in melts: under 80% of pairs were in order, and changes were worse than predicting none. A melt compensates each charge and these cells don't, and the errors follow the defect's charge, by about 1 eV for each unit.", "definitions": "A level is the Fermi level at which two relaxed charges are equal in energy, whatever barrier lies between them. A vertical level keeps the atoms of its first charge, and has no attraction between electron and hole. Each method's edges are its own highest filled and lowest empty levels of the same cell with nothing added. They can be tail states, and they and the film's own traps can lie on the miscoordinated atoms that a fast quench leaves. U is the level at which a charge gains an electron less that at which it loses one. It is given only at sites where every carrier is on or beside the defect, so its mean needn't be the difference of the mean levels. A carrier counts as spread if under about half of it lies in a sphere of 15 atoms' volume. So small a cell can't hold a shallow, hydrogen-like state. A state with no unpaired electron is spin-restricted. Each method has its own state of each charge, which is the lowest that it found, except that one with a spread carrier has to be 0.7 eV lower to count, and one with a carrier trapped elsewhere 0.5 eV. Charges that weren't tried can be lower, as the film itself can trap further carriers. A bond is any contact within 0.45 Å of the covalent radii's sum that no third atom bridges at over 80°. Formation energies have the Fermi level at the method's own valence edge, and exchange atoms with H₂ molecules. They leave out what the glass itself gained, where undoing the defect shows a gain. An atom's spin or share is that in its Voronoi cell.", "charges_tried": ["+1", "0", "−1"], "site": "1 of 6", "place_angstrom": [5.38, 5.04, 3.67], "the_host_cells_atoms_by_number_of_bonds_in_r2scan": {"Hf": {"5": 2, "6": 12, "7": 4, "8": 2}, "N": {"3": 13, "4": 7}, "O": {"2": 14, "3": 32, "4": 4}, "Si": {"4": 19, "5": 1}}, "structure_before_relaxing_made_from_the_r2scan_host": {"lattice_angstrom": [[10.863, -0.011, -0.057], [-0.015, 11.334, -0.1], [-0.055, -0.101, 10.907]], "positions_angstrom": {"Hf1": [5.56, 5.99, 1.09], "Hf2": [10.49, 3.2, 0.88], "Hf3": [9.52, 10.22, 4.13], "Hf4": [1.74, 9.05, 3.22], "Hf5": [0.62, 1.36, 3.34], "Hf6": [0.44, 8.53, 8.6], "Hf7": [5.23, 2.88, 7.37], "Hf8": [8.93, 10.75, 7.78], "Hf9": [5.59, 2.89, 0.11], "Hf10": [8.07, 7.49, 9.51], "Hf11": [2.62, 6.98, -0.05], "Hf12": [9.38, 11.02, 0.49], "Hf13": [0.85, 6.94, 5.87], "Hf14": [4.26, 0.03, 8.98], "Hf15": [10.67, 5.39, 9.51], "Hf16": [6.47, 11.1, 5.69], "Hf17": [3.27, 2.99, 2.27], "Hf18": [4.59, 8.29, 8.82], "Hf19": [2.56, 3.46, 9.36], "Hf20": [7.2, 9.18, 2.26], "N21": [7.0, 2.75, 9.11], "N22": [5.1, 4.14, 2.03], "N23": [2.23, 5.58, 9.17], "N24": [4.67, 9.85, 10.13], "N25": [9.68, 6.85, 2.06], "N26": [2.04, 5.26, 6.29], "N27": [10.22, 7.36, 10.27], "N28": [6.91, 11.38, 7.78], "N29": [9.02, 3.53, 5.25], "N30": [5.99, 0.71, 10.44], "N31": [1.25, 2.93, 7.61], "N32": [9.37, 4.76, 0.18], "N33": [6.93, 4.03, 6.92], "N34": [4.03, 9.88, 7.51], "N35": [10.29, 5.86, 4.64], "N36": [5.71, 10.43, 1.79], "N37": [9.92, 0.91, 4.51], "N38": [3.99, 7.01, 7.16], "N39": [10.77, 8.49, 4.27], "N40": [1.44, 8.73, 6.78], "O41": [5.97, 8.06, 5.44], "O42": [4.52, 6.98, 10.51], "O43": [7.49, 5.12, 2.25], "O44": [2.63, 1.54, 3.88], "O45": [8.59, 0.45, 9.8], "O46": [7.48, 9.78, 0.13], "O47": [3.98, 4.35, 7.9], "O48": [4.36, 6.35, 4.48], "O49": [6.58, 3.48, 4.19], "O50": [6.21, 7.43, 2.85], "O51": [7.31, 10.29, 3.91], "O52": [8.21, 5.63, 8.79], "O53": [10.8, 1.52, 9.41], "O54": [7.52, 6.92, 0.5], "O55": [7.28, 5.79, 4.95], "O56": [7.12, 2.6, 1.53], "O57": [4.32, 2.18, 9.01], "O58": [5.87, 4.69, 10.51], "O59": [2.36, 0.46, 9.53], "O60": [0.76, 3.68, 10.27], "O61": [2.21, 8.35, 9.6], "O62": [2.5, 11.21, 5.72], "O63": [3.27, 2.7, 5.91], "O64": [0.99, 5.91, 0.66], "O65": [4.84, 1.06, 6.47], "O66": [6.5, 8.06, 8.6], "O67": [8.31, 7.91, 4.08], "O68": [3.19, 10.23, 2.58], "O69": [10.83, 6.69, 7.71], "O70": [9.93, 1.3, 1.49], "O71": [3.46, 3.32, 0.24], "O72": [1.38, 2.49, 1.76], "O73": [0.21, 10.65, 8.16], "O74": [9.12, 9.87, 2.11], "O75": [4.37, 1.33, 1.89], "O76": [9.16, 8.94, 8.51], "O77": [7.44, 1.4, 5.53], "O78": [3.6, 6.52, 1.88], "O79": [3.47, 8.83, 5.09], "O80": [0.75, 3.29, 4.92], "O81": [4.76, 11.59, 4.2], "O82": [8.56, 10.22, 5.97], "O83": [10.22, 3.71, 2.81], "O84": [2.68, 4.52, 3.42], "O85": [9.56, 3.7, 8.35], "O86": [0.22, 10.55, 10.66], "O87": [1.2, 8.28, 1.44], "O88": [1.98, 7.05, 3.89], "O89": [0.59, 10.74, 3.11], "O90": [9.6, 1.49, 7.09], "Si91": [9.81, 7.2, 3.74], "Si92": [3.15, 6.04, 3.4], "Si93": [1.84, 3.57, 6.14], "Si94": [4.4, 7.53, 5.61], "Si95": [0.8, 0.15, 9.53], "Si96": [2.78, 9.71, 6.39], "Si97": [9.0, 1.84, 5.51], "Si98": [4.45, 11.24, 2.57], "Si99": [10.89, 7.21, 0.93], "Si100": [6.84, 7.2, 4.36], "Si101": [6.62, 3.7, 2.58], "Si102": [10.59, 2.44, 8.05], "Si103": [8.58, 5.79, 1.21], "Si104": [3.05, 5.69, 7.61], "Si105": [5.96, 10.59, 0.13], "Si106": [7.14, 1.05, 9.25], "Si107": [7.87, 4.06, 8.36], "Si108": [10.3, 4.21, 4.35], "Si109": [3.53, 1.07, 5.26], "Si110": [7.45, 4.24, 5.35], "H111": [5.38, 5.04, 3.67]}}, "gap_in_hse06_ev": 4.63, "gap_in_r2scan_ev": 3.72, "levels": [{"charges": "+1/0", "above_valence_edge_in_hse06_ev": 3.88, "below_conduction_edge_in_hse06_ev": 0.76, "above_valence_edge_in_r2scan_ev": 3.24, "notes_on_hse06": ["Here a carrier lies mainly on the film's atoms beyond the defect's first neighbours at charge 0, in a trap that the film has anyway or that the defect made."]}, {"charges": "0/−1", "above_valence_edge_in_hse06_ev": 2.02, "below_conduction_edge_in_hse06_ev": 2.62, "above_valence_edge_in_r2scan_ev": 1.36, "notes_on_hse06": ["Here a carrier lies mainly on the film's atoms beyond the defect's first neighbours at charge 0, in a trap that the film has anyway or that the defect made."]}, {"charges": "+1/−1", "above_valence_edge_in_hse06_ev": 2.95, "below_conduction_edge_in_hse06_ev": 1.69, "above_valence_edge_in_r2scan_ev": 2.3}], "states_in_hse06": [{"charge": "+1", "unpaired_electrons": 0, "carriers": "on or beside the defect", "lowest_of_the_charges_tried_at_fermi_levels": "below 2.95 eV", "formation_energy_in_hse06_ev": -2.34, "formation_energy_in_r2scan_ev": -1.72, "correction_included_in_hse06_ev": 0.15, "bonds_of_the_added_H": "N at 1.02 Å", "unpaired_electrons_tried_in_either_method": [0], "starts": {"HSE06": 1, "r²SCAN": 14}, "largest_force_ev_per_angstrom": 0.036, "relaxed_positions_of_atoms_that_moved_over_0.15_angstrom": {"N22": [5.08, 4.33, 2.4], "O58": [5.89, 4.58, 10.79], "O84": [2.58, 4.6, 3.29], "H111": [4.88, 4.64, 3.35]}}, {"charge": "0", "unpaired_electrons": 1, "carriers": "some trapped elsewhere in the film", "formation_energy_in_hse06_ev": 1.54, "formation_energy_in_r2scan_ev": 1.52, "bonds_of_the_added_H": "N at 1.02 Å", "atoms_with_most_spin": [{"atom": "Hf7", "spin": 0.41, "from_the_added_atom_angstrom": 4.5, "bonds": "O at 2.09, O at 2.10, O at 2.10, N at 2.13, N at 2.38, O at 2.63 Å"}, {"atom": "Hf14", "spin": 0.14, "from_the_added_atom_angstrom": 7.1, "bonds": "N at 2.04, N at 2.07, O at 2.07, O at 2.19, N at 2.37, O at 2.60, N at 2.76 Å"}], "other_minima": [{"uncorrected_energy_over_this_in_hse06_ev": 0.91, "unpaired_electrons": 1, "carriers": "on or beside the defect"}], "unpaired_electrons_tried_in_either_method": [1], "starts": {"HSE06": 3, "r²SCAN": 25}, "largest_force_ev_per_angstrom": 0.011, "relaxed_positions_of_atoms_that_moved_over_0.15_angstrom": {"Hf7": [5.32, 2.77, 7.49], "Hf9": [5.53, 2.75, 0.09], "Hf14": [4.36, 0.07, 8.87], "N22": [5.07, 4.34, 2.45], "O56": [6.95, 2.61, 1.59], "O57": [4.23, 2.23, 9.19], "O58": [5.88, 4.59, 10.83], "O71": [3.5, 3.49, 0.36], "O84": [2.55, 4.6, 3.31], "H111": [4.88, 4.66, 3.4]}}, {"charge": "−1", "unpaired_electrons": 0, "lowest_of_the_charges_tried_at_fermi_levels": "above 2.95 eV", "formation_energy_in_hse06_ev": 3.56, "formation_energy_in_r2scan_ev": 2.88, "correction_included_in_hse06_ev": 0.15, "bonds_of_the_added_H": "Si at 1.64, Hf at 2.19 Å", "unpaired_electrons_tried_in_either_method": [0], "starts": {"HSE06": 1, "r²SCAN": 14}, "largest_force_ev_per_angstrom": 0.015, "relaxed_positions_of_atoms_that_moved_over_0.15_angstrom": {"Hf17": [3.35, 2.9, 2.42], "O44": [2.5, 1.45, 3.87], "O62": [2.64, 11.29, 5.7], "O63": [3.19, 2.71, 6.04], "O65": [4.94, 1.16, 6.35], "O81": [4.79, 11.37, 4.17], "Si109": [3.67, 1.23, 5.1], "H111": [4.49, 2.33, 4.2]}}]}